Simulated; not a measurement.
{"formula": "ZnVCl4", "space_group": "P2/m", "property": "orbital make-up of the electronic states", "method": {"name": "r²SCAN+U+rVV10 (U = 1 eV on V), with Löwdin's projections of the states", "program": "our DFT code", "known_error": "In our tests on eleven compounds of Cr to Ni, VASP's U, which acts on other orbitals than our DFT code's, gave the d states 1 to 9 points more of the valence edge, in one made the lowest empty state another band's, and moved the d states' centre up by up to 0.4 eV and the anion's p down by up to 0.6 in the five where those were compared, while another choice of orbitals often changes a share by 10 to 60% of itself."}, "notes": ["Our DFT code projects the states on free atoms' orbitals, made orthogonal by Löwdin's method, and our own script averages over energy, so counts and shares are approximate.", "A shell's centre is the mean energy of the middle 80% of its filled states, over all its element's atoms, and its marks are the means around their 10% and 90% points. Its count includes its share of the bonds, so a formally empty shell has one too.", "In our tests against measurement (in arXiv:1505.05245 and arXiv:2007.11150), r²SCAN put the d states of Zn and Cd 1.6 to 3.2 eV too high.", "Energies are from the valence-band top, and states are counted down to −17 eV. A shell may have gaps between its marks, so its centre is a mean and needn't be a level. Weight in a distant band can pull a mark far out, and the centre too.", "The U lowers the filled states of the shell that it acts on and raises the empty ones, so these figures depend on its size.", "The shares of the highest filled and the lowest empty state are means over any states that are degenerate with them. Those within 0.3 eV can differ, since a flatter band nearby can outweigh that state.", "The remaining notes are on the crystal's structure and ground state.", "In our tests on five chlorides and bromides, the gap in r²SCAN with a U was up to 1.5 eV too narrow.", "r²SCAN+U+rVV10 can choose the wrong magnetic order, or give one to a crystal that really has none."], "caution": "Some of these results are doubtful; see the notes after them.", "values": {"filled_shells": {"Zn 3d": {"electrons_per_atom": 10.0, "centre_eV": -6.84, "lower_mark_eV": -7.1, "upper_mark_eV": -5.7}, "V 3d": {"electrons_per_atom": 3.6, "centre_eV": -0.88, "lower_mark_eV": -4.5, "upper_mark_eV": 0.0}, "Cl 3p": {"electrons_per_atom": 5.6, "centre_eV": -3.76, "lower_mark_eV": -5.7, "upper_mark_eV": -2.4}}, "shares_within_0.3_eV_of_the_valence_band_top_percent": {"V 3d": 88, "Cl 3p": 10, "the rest": 2}, "shares_within_0.3_eV_of_the_conduction_band_bottom_percent": {"Cl 3p": 18, "V 3d": 17, "the rest": 65}, "shares_of_the_highest_filled_state_percent": {"V 3d": 84, "Cl 3p": 15, "the rest": 1}, "shares_of_the_lowest_empty_state_percent": {"Cl 3p": 15, "V 3d": 9, "the rest": 76}}, "structure": {"cell": {"a": 6.224, "b": 3.547, "c": 5.78, "beta": 90.48}, "sites": [["Zn", "1a", 0, 0, 0], ["V", "1e", 0.5, 0.5, 0], ["Cl", "2m", 0.3297, 0, 0.2382], ["Cl", "2n", 0.1638, 0.5, 0.7651]], "relaxed_in": "r²SCAN+U+rVV10 (U = 1 eV on V)", "starting_structure": "a calculated one from the Alexandria database"}, "ground_state": {"method": "r²SCAN+U+rVV10", "program": "our DFT code", "energy_above_hull_meV_per_atom": 6, "magnetic_order": "antiferromagnetic"}, "notes_on_the_results": {"notes": ["The rest of the states lies in shells that aren't named, such as most elements' outer s, or in no orbital, as between the atoms. At the conduction-band bottom it is so large that the named shells are a poor description. Most metals' empty p shells aren't projected on, so their neighbours' counts and shares take in part of that weight."]}, "run_times": {"this_property": ["Our DFT code, r²SCAN+U+rVV10 single point with density of states (12 atoms, 4×4×4 k-mesh, 9×9×9 k-mesh for the density of states, spin-polarised): 43 s on 16 vCPUs (Intel Xeon)."]}}